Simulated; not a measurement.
{"material": "Rh₂Si on InAlP₂(001)", "family": "semiconductors under one contact", "design": {"semiconductor": "InAlP2", "face": "(001)", "contact": "Rh2Si"}, "name": "Rh₂Si on InAlP₂(001)", "semiconductor": "InAlP2", "semiconductor_face": "(001)", "contact": "Rh2Si", "contact_structure": "Co₂Si type", "contact_space_group": "Pnma", "spin": "none, so any magnetic order is left out", "terminating_element": null, "segregated_element": null, "method": "Periodic cells of alternating semiconductor and contact, each with two interfaces and its own orientation of the contact, which takes the strain. The learned potential PET-MAD chose each cell's endings and arrangement. Our DFT code then relaxed all but the semiconductor's middle in r²SCAN (PAW, 480 eV). A barrier joins r²SCAN's Fermi level to the bulk's HSE06 band edges through the electrostatic potential in that middle, with spin–orbit coupling in the valence edge. It and the interface energy are means of the cell's two interfaces. The interface energy is against the bulk semiconductor and the strained contact, whose strain energy is the learned potential's, at the chemical potentials given, which are in the middle of any range that is left free, and against the pure element for any added atoms. That with no reservoir has each cell at the potentials that favour it least, of those that the two crystals allow with the difference between the two mixed elements held as given. A relaxation has settled once its forces are under 0.12 eV/Å and the next step promises under 0.03 eV, or once they are under 0.35 eV/Å and two steps have gained under 0.03 eV.", "check_against_measurements": {"summary": "The calculated electron barriers were compared with 84 published values, for cleanly laid metals and a few silicides on 16 semiconductors, and their difference between two semiconductors under one contact was 0.42 eV off (root mean square), or 0.38 eV without two partly finished cases. Diamond, SiC, GaN and ZnO were then set aside, as their barriers had been 0.6 to 1.2 eV off in separate checks of changing the contact, and on the other eleven it was 0.30 eV off, against 0.58 eV for predicting none, with barriers that were 0.16 eV too low on average, and nearly 0.4 eV on ZnS, ZnTe and CdTe. The difference between two contacts on one III–V crystal was worse than predicting none, and so was that between two nitrides or other such compounds on Si or Ge. On Ge, counting a later comparison, six of the seven contacts that were calculated under 0.35 eV measure 0.49 to 0.60. The ordered alloys, InAs, GaSb, AlSb, AlP, BP, BAs, BeTe, CdSe, the polar faces of CdS, compound contacts on any of these but Si and Ge, hole barriers, interface energies and the effect of changing the face are unchecked.", "properties": {"electron barrier": {"bar": "missed, with an error in a change of 0.42 eV, against a bar of 0.40 and 1.50 for predicting no change, once two partly finished cases are counted", "least_change_taken_as_resolved": "0.45 eV"}}, "failed": {"a barrier's change between two contacts on one III–V crystal": "an error in a change of 0.22 eV, against a bar of 0.40 and 0.17 for predicting no change", "a barrier's change between two nitrides or other such compounds on Si or Ge": "an error in a change of 0.36 eV, against a bar of 0.40 and 0.26 for predicting no change"}}, "notes": ["every interface is clean and at 0 K; the search lets the outer 3 to 4 Å of each crystal mix, which for a reactive metal can take up most or all of the contact, as that may be only 11 Å thick", "the search is short and can miss the lowest arrangement, and the barriers have no image lowering or band bending", "the k-mesh is shifted to leave out the zone's centre, so states at a band's very edge aren't sampled; a negative barrier means that the Fermi level lies in the band, and its size is rough", "VASP supplied the band edges' small steps from the k-mesh to the true extrema, and the spin–orbit shift", "the two mixed elements' chemical potentials differ as the energies of formation of InP and AlP do, or as nearly as the contact allows", "InAlP₂ is an ordered crystal, which stands for the alloy with equal parts"], "caution": "Some of these results are doubtful; see the notes after them.", "electron_barrier_eV": 1.35, "hole_barrier_eV": 0.88, "hse06_band_gap_eV": 2.23, "interface_energy_J_per_m2": 0.94, "interface_energy_with_no_reservoir_J_per_m2": 1.31, "values_are": "means over the cells", "cells_without_a_result": 0, "barrier_standard_error_eV": 0.14, "barrier_standard_error_is": "from the 0.14 eV by which such a contact's cells usually scatter", "chemical_potentials_against_the_elements_eV": {"In": -0.36, "Al": -1.1, "P": -0.36, "Rh": -0.56, "Si": -1.12}, "cells": [{"contact_face": "(001)", "contact_strains_percent": [4.0, -3.6], "area_angstrom2": 64.4, "formula": "Al16In16P34Rh56Si26", "electron_barrier_eV": 1.35, "hole_barrier_eV": 0.88, "interface_energy_J_per_m2": 0.94, "depth_of_the_deepest_atom_whose_bonding_differs_from_the_bulks_angstrom": 4.3, "k_mesh": [6, 2, 1], "largest_force_eV_per_angstrom": 0.104, "relaxation_settled": true, "thickest_mixed_layer_angstrom": 1.5, "contact_atoms": 82, "contact_atoms_over_3.6_angstrom_from_the_semiconductors": 54, "structure_from_the_learned_potential": {"lattice_angstrom": [[4.012, 4.012, 0.0], [-8.024, 8.024, 0.0], [0.257, -0.771, 39.855]], "species": ["Rh", "Rh", "Rh", "Si", "Si", "Si", "Rh", "Rh", "Rh", "Rh", "Rh", "Rh", "Si", "Si", "Si", "Rh", "Rh", "Rh", "Rh", "P", "Rh", "P", "P", "P", "In", "In", "In", "In", "P", "P", "P", "P", "Al", "Al", "Al", "Al", "P", "P", "P", "P", "In", "In", "In", "In", "P", "P", "P", "P", "Al", "Al", "Al", "Al", "P", "P", "P", "P", "In", "In", "In", "In", "P", "P", "P", "P", "Al", "Al", "Al", "Al", "P", "P", "P", "P", "In", "In", "In", "In", "P", "P", "P", "P", "Al", "P", "Al", "Al", "Rh", "Al", "Rh", "Rh", "Rh", "Si", "Si", "Rh", "P", "Rh", "Rh", "Rh", "Rh", "Si", "Si", "Si", "Rh", "Rh", "Rh", "Rh", "Rh", "Rh", "Si", "Si", "Si", "Rh", "Rh", "Rh", "Rh", "Rh", "Rh", "Si", "Si", "Si", "Rh", "Rh", "Rh", "Rh", "Rh", "Rh", "Si", "Si", "Si", "Rh", "Rh", "Rh", "Rh", "Rh", "Rh", "Si", "Si", "Si", "Rh", "Rh", "Rh", "Rh", "Rh", "Rh", "Si", "Si", "Si", "Rh", "Rh", "Rh"], "cartesian_positions_angstrom": [[-2.106, 8.798, -15.644], [0.594, 6.064, -15.654], [3.221, 3.446, -15.486], [-4.441, 6.434, -15.292], [0.9, 1.096, -15.166], [-1.766, 3.756, -15.245], [-1.994, 6.133, -14.738], [-4.732, 8.784, -14.681], [0.554, 3.498, -14.598], [-4.097, 3.991, -13.898], [-1.417, 1.653, -13.754], [-6.74, 6.825, -13.712], [-2.462, 8.29, -13.407], [0.05, 5.659, -13.342], [2.928, 3.079, -13.185], [1.23, 1.409, -12.742], [-4.079, 6.573, -12.924], [-1.776, 4.397, -12.409], [1.166, 4.057, -11.931], [-0.612, 2.56, -11.869], [-4.107, 9.155, -11.926], [-5.799, 7.616, -11.754], [-4.091, 4.603, -11.772], [-2.133, 8.169, -10.952], [-1.894, 5.759, -10.065], [1.988, 2.368, -9.98], [2.032, 5.544, -9.851], [-6.07, 6.302, -9.555], [-3.875, 6.034, -8.316], [0.009, 6.002, -8.34], [0.04, 1.952, -8.307], [-4.145, 10.091, -8.211], [-4.009, 4.017, -7.038], [-3.973, 8.02, -6.998], [-0.025, 3.993, -7.032], [-0.007, 0.035, -6.918], [-1.98, 8.033, -5.698], [-5.986, 8.013, -5.687], [1.968, 4.019, -5.682], [-2.014, 4.004, -5.711], [-2.006, 6.018, -4.14], [-2.006, 10.03, -4.14], [2.006, 2.006, -4.14], [2.006, 6.018, -4.14], [0.0, 6.018, -2.588], [-4.012, 6.018, -2.588], [-4.012, 10.03, -2.588], [0.0, 2.006, -2.588], [0.0, 8.024, -1.294], [-4.012, 8.024, -1.294], [0.0, 0.0, -1.294], [0.0, 4.012, -1.294], [-2.006, 8.024, 0.0], [-6.018, 8.024, 0.0], [2.006, 4.012, 0.0], [-2.006, 4.012, 0.0], [-2.006, 6.018, 1.552], [-2.006, 10.03, 1.552], [2.006, 2.006, 1.552], [2.006, 6.018, 1.552], [0.0, 6.018, 3.104], [-4.012, 6.018, 3.104], [-4.012, 10.03, 3.104], [0.0, 2.006, 3.104], [0.0, 8.024, 4.398], [-4.012, 8.024, 4.398], [0.0, 0.0, 4.398], [0.0, 4.012, 4.398], [-2.022, 8.003, 5.6], [-5.985, 7.969, 5.659], [2.031, 4.13, 5.758], [-2.055, 3.961, 5.769], [-2.601, 6.069, 7.146], [-5.722, 10.026, 7.093], [-5.611, 5.919, 7.176], [1.879, 6.081, 7.564], [0.339, 1.881, 8.601], [-3.657, 9.796, 8.781], [-0.779, 6.12, 8.871], [-4.41, 5.886, 9.833], [-7.637, 7.926, 9.877], [-2.35, 2.564, 10.363], [-4.488, 8.252, 10.55], [-1.949, 5.114, 10.613], [-0.393, 7.738, 10.598], [0.887, 2.697, 10.758], [-2.422, 9.825, 11.032], [2.739, 4.754, 11.494], [-6.453, 8.625, 12.011], [-4.694, 10.517, 12.046], [0.541, 5.06, 12.132], [-3.819, 6.079, 12.101], [-2.151, 7.773, 12.108], [-1.122, 3.404, 12.166], [-1.276, 5.987, 13.172], [-3.929, 8.638, 13.232], [1.426, 3.139, 13.361], [-0.237, 1.556, 13.669], [-5.568, 6.982, 13.691], [-2.897, 4.304, 13.696], [-1.267, 8.598, 14.102], [-3.909, 11.27, 14.157], [1.389, 5.906, 14.145], [-5.989, 9.147, 15.128], [-0.678, 3.879, 15.056], [-3.334, 6.528, 15.065], [-3.617, 8.912, 15.647], [1.732, 3.557, 15.674], [-0.942, 6.238, 15.622], [-5.951, 6.541, 15.996], [-0.609, 1.231, 15.985], [-3.295, 3.898, 15.981], [-4.494, 10.709, 16.966], [0.846, 5.356, 16.959], [-1.834, 8.011, 16.958], [-6.84, 8.354, 17.303], [-1.491, 3.019, 17.275], [-4.164, 5.68, 17.29], [-4.449, 8.087, 17.818], [0.911, 2.731, 17.824], [-1.769, 5.4, 17.808], [-2.45, 10.069, 18.788], [2.9, 4.724, 18.784], [0.22, 7.4, 18.776], [-4.84, 10.356, 19.297], [0.512, 5.008, 19.287], [-2.169, 7.688, 19.289], [-6.504, 8.69, 19.627], [-1.149, 3.347, 19.599], [-3.827, 6.031, 19.602], [-3.969, 8.556, 20.637], [1.378, 3.203, 20.63], [-1.295, 5.88, 20.62], [-5.631, 6.896, 20.961], [-0.279, 1.544, 20.953], [-2.954, 4.222, 20.923], [-4.023, 11.184, 21.47], [1.355, 5.844, 21.441], [-1.327, 8.525, 21.446], [-6.014, 9.178, 22.459], [-0.678, 3.808, 22.414], [-3.373, 6.495, 22.416], [-3.665, 8.922, 22.974], [1.741, 3.512, 22.956], [-0.948, 6.222, 22.92], [-6.011, 6.569, 23.292], [-0.591, 1.195, 23.29], [-3.286, 3.873, 23.255]]}, "structure_relaxed_in_r2scan": {"lattice_angstrom": [[4.012, 4.012, 0.0], [-8.024, 8.024, 0.0], [0.259, -0.771, 39.904]], "species": ["Rh", "Rh", "Rh", "Si", "Si", "Si", "Rh", "Rh", "Rh", "Rh", "Rh", "Rh", "Si", "Si", "Si", "Rh", "Rh", "Rh", "Rh", "P", "Rh", "P", "P", "P", "In", "In", "In", "In", "P", "P", "P", "P", "Al", "Al", "Al", "Al", "P", "P", "P", "P", "In", "In", "In", "In", "P", "P", "P", "P", "Al", "Al", "Al", "Al", "P", "P", "P", "P", "In", "In", "In", "In", "P", "P", "P", "P", "Al", "Al", "Al", "Al", "P", "P", "P", "P", "In", "In", "In", "In", "P", "P", "P", "P", "Al", "P", "Al", "Al", "Rh", "Al", "Rh", "Rh", "Rh", "Si", "Si", "Rh", "P", "Rh", "Rh", "Rh", "Rh", "Si", "Si", "Si", "Rh", "Rh", "Rh", "Rh", "Rh", "Rh", "Si", "Si", "Si", "Rh", "Rh", "Rh", "Rh", "Rh", "Rh", "Si", "Si", "Si", "Rh", "Rh", "Rh", "Rh", "Rh", "Rh", "Si", "Si", "Si", "Rh", "Rh", "Rh", "Rh", "Rh", "Rh", "Si", "Si", "Si", "Rh", "Rh", "Rh", "Rh", "Rh", "Rh", "Si", "Si", "Si", "Rh", "Rh", "Rh"], "cartesian_positions_angstrom": [[-2.125, 8.79, -15.645], [0.57, 6.032, -15.681], [3.186, 3.422, -15.523], [-4.457, 6.427, -15.314], [0.884, 1.081, -15.177], [-1.774, 3.746, -15.244], [-2.016, 6.129, -14.745], [-4.75, 8.77, -14.706], [0.562, 3.483, -14.609], [-4.058, 3.984, -13.89], [-1.433, 1.705, -13.759], [-6.772, 6.899, -13.732], [-2.474, 8.258, -13.422], [0.012, 5.644, -13.381], [2.913, 3.064, -13.219], [1.19, 1.431, -12.743], [-4.14, 6.59, -12.943], [-1.777, 4.424, -12.346], [1.163, 4.063, -11.962], [-0.628, 2.586, -11.842], [-4.118, 9.172, -11.986], [-5.826, 7.643, -11.714], [-4.082, 4.63, -11.774], [-2.118, 8.177, -10.974], [-1.886, 5.784, -10.014], [2.034, 2.336, -10.004], [2.055, 5.518, -9.838], [-6.078, 6.297, -9.544], [-3.881, 6.026, -8.314], [0.033, 5.998, -8.328], [0.066, 1.951, -8.314], [-4.14, 10.089, -8.191], [-4.002, 4.014, -7.023], [-3.972, 8.015, -6.988], [-0.009, 3.985, -7.023], [-0.001, 0.036, -6.911], [-1.977, 8.032, -5.698], [-5.986, 8.012, -5.685], [1.977, 4.02, -5.677], [-2.003, 4.006, -5.709], [-2.006, 6.018, -4.14], [-2.006, 10.03, -4.14], [2.006, 2.006, -4.14], [2.006, 6.018, -4.14], [0.0, 6.018, -2.588], [-4.012, 6.018, -2.588], [-4.012, 10.03, -2.588], [0.0, 2.006, -2.588], [0.0, 8.024, -1.294], [-4.012, 8.024, -1.294], [0.0, 0.0, -1.294], [0.0, 4.012, -1.294], [-2.006, 8.024, 0.0], [-6.018, 8.024, 0.0], [2.006, 4.012, 0.0], [-2.006, 4.012, 0.0], [-2.006, 6.018, 1.552], [-2.006, 10.03, 1.552], [2.006, 2.006, 1.552], [2.006, 6.018, 1.552], [0.0, 6.018, 3.104], [-4.012, 6.018, 3.104], [-4.012, 10.03, 3.104], [0.0, 2.006, 3.104], [0.0, 8.024, 4.398], [-4.012, 8.024, 4.398], [0.0, 0.0, 4.398], [0.0, 4.012, 4.398], [-2.013, 8.032, 5.598], [-5.974, 7.975, 5.672], [2.034, 4.132, 5.761], [-2.05, 3.951, 5.765], [-2.559, 6.077, 7.105], [-5.706, 10.038, 7.096], [-5.577, 5.934, 7.188], [1.921, 6.075, 7.559], [0.342, 1.926, 8.58], [-3.63, 9.825, 8.773], [-0.789, 6.096, 8.91], [-4.425, 5.928, 9.84], [-7.63, 7.959, 9.836], [-2.388, 2.525, 10.335], [-4.499, 8.25, 10.495], [-2.001, 5.059, 10.599], [-0.398, 7.751, 10.603], [0.849, 2.684, 10.75], [-2.455, 9.808, 11.04], [2.783, 4.74, 11.498], [-6.44, 8.639, 11.988], [-4.714, 10.512, 12.022], [0.543, 5.072, 12.069], [-3.864, 6.072, 12.151], [-2.164, 7.77, 12.107], [-1.145, 3.383, 12.176], [-1.271, 5.981, 13.129], [-3.924, 8.656, 13.208], [1.416, 3.177, 13.321], [-0.246, 1.565, 13.666], [-5.565, 6.987, 13.704], [-2.901, 4.317, 13.709], [-1.287, 8.561, 14.111], [-3.909, 11.276, 14.126], [1.355, 5.915, 14.125], [-5.985, 9.166, 15.078], [-0.691, 3.879, 15.023], [-3.334, 6.536, 15.039], [-3.631, 8.908, 15.634], [1.715, 3.549, 15.66], [-0.952, 6.235, 15.602], [-5.956, 6.561, 15.986], [-0.607, 1.243, 15.98], [-3.286, 3.918, 15.987], [-4.522, 10.691, 16.958], [0.826, 5.338, 16.94], [-1.852, 7.998, 16.947], [-6.848, 8.358, 17.295], [-1.497, 3.02, 17.28], [-4.173, 5.687, 17.291], [-4.471, 8.078, 17.83], [0.89, 2.724, 17.841], [-1.782, 5.39, 17.821], [-2.468, 10.054, 18.794], [2.876, 4.715, 18.792], [0.197, 7.377, 18.798], [-4.849, 10.353, 19.295], [0.494, 5.002, 19.28], [-2.178, 7.683, 19.285], [-6.534, 8.674, 19.65], [-1.178, 3.326, 19.636], [-3.854, 6.014, 19.624], [-3.968, 8.563, 20.634], [1.374, 3.209, 20.622], [-1.301, 5.882, 20.618], [-5.644, 6.885, 20.976], [-0.296, 1.534, 20.978], [-2.974, 4.215, 20.947], [-4.028, 11.196, 21.481], [1.343, 5.841, 21.46], [-1.327, 8.52, 21.466], [-6.008, 9.184, 22.457], [-0.68, 3.819, 22.425], [-3.375, 6.497, 22.424], [-3.674, 8.899, 23.0], [1.732, 3.508, 22.959], [-0.966, 6.22, 22.946], [-6.02, 6.576, 23.308], [-0.582, 1.214, 23.323], [-3.277, 3.871, 23.288]]}}], "notes_on_the_results": {"notes": ["in its cell the two crystals have mixed, so the interface isn't abrupt: the barrier there is that of the mixed layer found, and not of the contact's own crystal and face, and the interface energy includes the heat of that reaction, as far as this thin cell and short search let it go", "the search could add or remove atoms at the chemical potentials given, as if from a reservoir, and the interface energy includes what that gained; had the two crystals been their only source, with pure elements left over or the alloy's proportions shifted, the same cells would give 1.31 J/m², or less if those elements reacted in turn", "along (001) this ordered alloy is a stack of pure planes, and the search tried only three of each face's four endings, so which parent compound's layer meets the contact, and a surplus of up to a plane, may come from that limit or from only a slight preference"]}, "run_times": ["structure search with the learned potential PET-MAD (148 atoms): 1,247 s on 16 vCPUs (AMD EPYC).", "r²SCAN relaxation in our DFT code (148 atoms): 153 s on 16 vCPUs (AMD EPYC).", "r²SCAN single point in our DFT code (148 atoms): 760 s on 16 vCPUs (AMD EPYC)."]}